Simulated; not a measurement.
{"formula": "CsAgPaTe4", "space_group": "P2_1/m", "property": "electric field gradients and quadrupole couplings", "method": {"name": "r²SCAN+rVV10", "program": "dft", "known_error": "In our tests on 74 crystals, 83 quadrupole couplings of various elements lay typically 10% from the measured ones, and within 25% four times in five, though small ones can be far off."}, "notes": ["The gradients are for atoms at rest. Vzz is the tensor's principal value of largest size. A coupling is the size of eQVzz/h, for the isotope's tabulated quadrupole moment Q (Stone, IAEA, INDC(NDS)-0833, 2021). A site's number counts its element's sites in the structure's order.", "Spin–orbit coupling is left out, which can move the gradients at and beside Pa and Te. In our tests it moved some heavy elements' by next to nothing, and Bi's in Bi₂Se₃ by over half.", "The remaining notes are on the crystal's structure and ground state.", "Few compounds of Pa have been made, so a missing competing phase is likelier than usual.", "DFT can miss strong correlation in the 5f bands of protactinium, so the real states at the Fermi level may be quite different."], "caution": "Some of these results are doubtful; see the notes after them.", "values": {"sites": {"Cs": {"Vzz_1e21_V_per_m2": 2.98, "asymmetry": 0.54, "Vzz_axis": "at 60° to its shortest bond (to Te)", "isotope": "133Cs", "quadrupole_coupling_size_MHz": 0.247, "highest_NQR_line_MHz": 0.051}, "Ag": {"Vzz_1e21_V_per_m2": -7.25, "asymmetry": 0.72}, "Pa": {"Vzz_1e21_V_per_m2": null}, "Te1": {"Vzz_1e21_V_per_m2": 22.7, "asymmetry": 0.08}, "Te2": {"Vzz_1e21_V_per_m2": -10.5, "asymmetry": 0.01}, "Te3": {"Vzz_1e21_V_per_m2": 42.4, "asymmetry": 0.38}}}, "structure": {"cell": {"a": 7.691, "b": 6.301, "c": 10.445, "beta": 110.38}, "sites": [["Cs", "2e", 0.1977, 0.25, 0.0489], ["Ag", "2e", 0.7311, 0.25, 0.685], ["Pa", "2e", 0.2755, 0.25, 0.5606], ["Te", "2e", 0.5321, 0.25, 0.8499], ["Te", "2e", 0.5565, 0.25, 0.407], ["Te", "4f", 0.0294, 0.5102, 0.6904]], "relaxed_in": "r²SCAN+rVV10", "starting_structure": "a calculated one from the Alexandria database"}, "ground_state": {"method": "r²SCAN+rVV10", "program": "dft", "energy_above_hull_meV_per_atom": 41, "magnetic_order": "none"}, "notes_on_the_results": {"notes": ["In 10²¹ V/m², Vzz comes out as +21.5 (asymmetry 0.48) at Pa. That isn't given as a value, since the f shell may be partly filled, and this calculation can't be relied on for which of its orbitals are filled.", "At Ag, Te1, Te2 and Te3, a coarser mesh of k-points may change the gradient by up to a quarter, or by 0.04 × 10²¹ V/m² where it is small.", "The remaining notes are on the crystal's structure and ground state.", "Spin–orbit coupling takes the ground state's density of states at the Fermi level from 0.19 to 0.33 per eV per atom."]}, "run_times": {"this_property": ["r²SCAN+rVV10 single point with electric field gradients, 2 runs (14 atoms): 36 s (192 k-points) and 62 s (420 k-points) on 16 vCPUs (Intel Xeon)."]}}